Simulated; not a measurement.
{"formula": "Sr2Zn2As3", "space_group": "C2/m", "property": "effective masses", "method": {"name": "r²SCAN without spin–orbit coupling or phonons, as the bare bands' conductivity masses, averaged over each edge's carriers at 300 K", "program": "The DFT code and BoltzTraP2 26.3.1"}, "notes": ["A carrier's mass is the harmonic mean over directions.", "The distance to the next band is the least at one k-point, among the states within 0.1 eV of the edge.", "Coordinates of k are in the reciprocal axes of the conventional cell."], "caution": "Some of these results are doubtful; see the notes after them.", "structure": {"cell": {"a": 16.283, "b": 4.279, "c": 11.97, "beta": 126.32}, "sites": [["Sr", "4i", 0.1069, 0, 0.4505], ["Sr", "4i", 0.2336, 0, 0.8368], ["Zn", "4i", 0.088, 0, 0.1494], ["Zn", "4i", 0.4619, 0, 0.1868], ["As", "4i", 0.109, 0, 0.9564], ["As", "4i", 0.3498, 0, 0.7058], ["As", "4i", 0.4252, 0, 0.3751]], "relaxed_in": "r²SCAN", "starting_structure": "a measured one from the Crystallography Open Database"}, "values": {"electron_mass_mₑ": 0.28, "electron_masses_by_direction_mₑ": {"along b": 0.19, "at 2° from the normal to the ab plane": 0.23, "at 2° from a": 0.98}, "electron_density_of_states_mass_mₑ": 0.5, "effective_density_of_conduction_states_at_300_K_per_cm3": 8.8e+18, "conduction_bottom_at": "near k = (0.12, 0, 0.23)", "distance_to_the_next_conduction_band_eV": 0.23, "hole_mass_mₑ": 0.42, "hole_masses_by_direction_mₑ": {"along b": 0.19, "at 7° from the normal to the ab plane": 0.59, "at 7° from a": 6.2}, "hole_density_of_states_mass_mₑ": 1.2, "effective_density_of_valence_states_at_300_K_per_cm3": 3.1e+19, "valence_top_at": "near k = (0.5, 0, 0.17)", "distance_to_the_next_valence_band_eV": 0.42}, "ground_state": {"method": "r²SCAN", "program": "dft", "energy_above_hull_meV_per_atom": 0, "magnetic_order": "none"}, "notes_on_the_results": {"notes": ["The gap of these bands, 0.34 eV, is well under HSE06's with spin–orbit coupling, 0.66, so a light band's mass is probably too light.", "The remaining notes are on the crystal's structure and ground state.", "In r²SCAN, a gap as narrow as this crystal's is often half the real one, or less."], "on_the_method": {"known_error": "These bands' gap is far from HSE06's, which our tests don't cover, and a light band's mass can then be off by a factor of two or more."}}, "run_times": {"this_property": ["r²SCAN single point with band energies, 6 runs (14 atoms, 81 k-points): from 16 s (bands at 56 k-points) to 28 s (bands at 320 k-points) on 16 vCPUs, summing to 2.2 min.", "r²SCAN single point with band energies (14 atoms, 81 k-points, bands at 2 k-points): 23 s on 4 vCPUs (AMD EPYC).", "BoltzTraP2, band interpolation and Boltzmann transport (14 atoms, 3 bands, 656 irreducible k-points): 23 s on 4 vCPUs (Intel Xeon).", "Together these used 38 vCPU-minutes."]}}